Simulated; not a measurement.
{"material": "amorphous SiO₂/largely crystalline HfO₂ with an oxide layer of Li", "family": "dipole layers between amorphous silica and largely crystalline hafnia", "design": {"dopant": "Li", "codopant": null, "share": 50}, "added_cations_1e14_per_cm2": {"Li": 7.26}, "method": "Learned potentials made this structure. NEP89 quenched the two films, and PET-MAD relaxed them, and then, with every mass set to 25 u, melted the middle of the stack at 5000 K, held it at 3200 K for 4.5 ps, cooled it to 1400 K in 9 ps and then to 100 K, and relaxed it. r²SCAN at 500 eV (PAW, Γ point, dipole correction) then relaxed it for up to 12 steps, towards 0.12 eV/Å. Atoms tagged 0 stayed where the potentials put them, and those tagged 2 moved as one body. The undoped stacks' and crystalline oxides' values were calculated beforehand in the DFT code, with the same PAW files. A threshold shift is the vacuum step of a blank, which is the same stack with a layer of HfO₂, less this stack's.", "check_against_measurements": "This method missed its check: for six elements, differences between mean shifts were 0.32 V off, where 0.25 was allowed and predicting no change gives 0.44. That supports a large change's direction, and not its size. The other quantities are unchecked. No measured shift was compared for Li.", "limits": "There is no silicon channel, gate metal or fixed charge, and the layer was put at the interface by hand. The potentials have no explicit long-range electrostatics. PET-MAD's energies favour large dipoles more than r²SCAN's do, so it probably exaggerates differences between layers. The slab's free faces can set its gap. The melt's height is fixed by an assumed volume for each oxide, which the added thickness mostly repeats.", "note": "This is one small glass. Its step scatters from glass to glass by 0.6 to 1.2 V, depending on the layer, so only the mean of many is a prediction. A state's shares are as the DFT code divides it among the atoms, and another division would give other shares.", "zero_of_the_shifts": "The blank only adds HfO₂ to HfO₂, which should shift nothing, yet its vacuum step lies 0.26 ± 0.05 V from that of the stack with no layer, for an unknown cause. So the zero of these shifts is unsure by about that much, and those from the blank were mostly more negative than the measured ones.", "threshold_shift_of_all_cells_V": {"mean": -0.852, "standard_error": 0.079, "cells": 126, "mean_from_the_stack_with_no_layer": -0.586}, "r2SCAN": {"vacuum_step_hafnia_less_silica_eV": -0.11, "slab_gap_eV": 4.047, "highest_filled_state_shares": {"O": 0.96, "Si": 0.0, "Hf": 0.04, "Li": 0.0}, "lowest_empty_state_shares": {"O": 0.45, "Si": 0.05, "Hf": 0.46, "Li": 0.04}, "threshold_shift_V": -1.567, "largest_force_left_eV_per_angstrom": 0.097, "dopants": {"Li": {"effective_coordination_number": 3.27, "oxygen_bond_angstrom": 1.946, "share_of_its_oxygens_on_Si": 0.82, "share_of_its_oxygens_on_Hf": 0.68}}, "Si_O_Si_bridges": 38, "oxygens_on_one_Si": 20, "O_O_bonds": 0}, "structure_from_the_learned_potentials": {"cell_angstrom": [10.5, 10.5, 27.0], "elements": "O O O O Si O O Si Si Si O O Si O O O O Si Si O O O O O Si Si O Si O O O O O Si Si Si O Si Si Si Si O O O O O O Si O O O O O O O O O O Si Si Si O O Si O O Si O O O Si O O O Hf O O Hf O O O Hf O O Hf O Hf Hf O O O O Hf Hf Hf O O O Hf Hf O O O O O O O Hf Hf Hf Hf O O Hf Hf O O O O Hf O O Hf Hf O Hf O Hf O O O Hf O O O O O O Hf O O O O O O Li O Li Li O Li Li Li Li Li O", "tags": "010010111110011101101110100110101000000001110010011010100001000001101110212112121222212221121112211222222211111112221111121121121212121222221211111111111111", "positions_angstrom": [[6.782, 2.084, 7.343], [7.396, 7.775, 12.858], [2.41, 1.189, 8.14], [6.141, 0.869, 5.103], [0.569, 5.033, 15.615], [6.708, 7.78, 6.372], [3.587, 5.506, 14.416], [10.4, 2.126, 10.775], [10.217, 5.158, 9.656], [8.529, 8.732, 12.24], [2.655, 0.8, 13.057], [4.824, 8.987, 5.224], [7.979, 6.825, 6.79], [4.216, 3.435, 9.649], [4.308, 6.093, 9.952], [8.77, 5.857, 10.08], [10.348, 5.186, 8.025], [2.388, 0.535, 9.582], [8.108, 7.29, 9.701], [9.706, 1.882, 7.746], [1.376, 1.453, 10.426], [8.452, 2.298, 14.274], [6.533, 7.193, 10.122], [5.014, 4.557, 7.54], [4.844, 2.087, 10.344], [10.426, 5.354, 6.41], [1.465, 5.712, 5.958], [2.37, 5.236, 13.33], [2.074, 9.455, 9.266], [2.702, 5.34, 8.236], [0.818, 5.972, 10.444], [10.083, 3.88, 5.853], [10.157, 3.578, 10.116], [9.359, 0.531, 8.58], [7.016, 2.098, 5.73], [4.957, 0.007, 5.831], [5.346, 5.989, 5.282], [6.513, 0.741, 8.2], [1.21, 9.049, 7.864], [5.143, 7.518, 5.891], [9.977, 2.309, 6.199], [8.642, 8.56, 10.614], [0.034, 2.167, 12.357], [0.677, 6.638, 15.883], [9.336, 6.486, 5.914], [7.905, 10.429, 8.219], [3.786, 0.789, 10.376], [2.366, 6.455, 7.108], [0.948, 1.643, 5.864], [5.238, 2.397, 11.869], [6.094, 1.346, 9.632], [7.331, 5.355, 6.979], [7.557, 0.147, 15.438], [8.602, 1.874, 5.39], [2.919, 3.994, 12.466], [1.222, 7.476, 7.654], [6.362, 3.542, 5.33], [3.753, 7.246, 6.754], [2.174, 0.802, 6.544], [5.318, 6.739, 11.134], [5.979, 4.816, 6.26], [10.334, 9.829, 8.139], [5.356, 10.391, 7.429], [4.13, 4.898, 8.856], [1.809, 9.721, 6.516], [1.552, 4.075, 16.527], [3.411, 0.727, 14.465], [3.577, 0.885, 5.724], [9.392, 1.007, 10.131], [5.582, 5.439, 12.087], [8.582, 0.703, 14.267], [8.545, 7.534, 8.109], [7.772, 5.466, 20.07], [2.48, 1.835, 18.147], [2.52, 6.585, 20.367], [1.924, 8.711, 14.269], [2.278, 6.676, 12.633], [9.522, 1.334, 20.368], [9.793, 1.087, 18.086], [7.77, 7.992, 19.878], [2.406, 0.877, 15.799], [4.27, 4.002, 21.467], [4.262, 2.745, 19.884], [6.02, 7.958, 21.83], [2.52, 1.336, 20.368], [5.603, 7.125, 14.562], [6.022, 6.584, 20.362], [4.269, 9.251, 21.465], [2.523, 5.151, 21.897], [6.256, 8.596, 16.58], [8.546, 7.942, 15.394], [0.767, 7.992, 19.881], [7.846, 7.519, 17.571], [0.037, 8.555, 14.808], [3.19, 2.898, 16.591], [6.023, 5.15, 21.89], [0.768, 2.742, 19.886], [0.476, 9.217, 16.641], [3.647, 7.787, 14.044], [6.021, 1.334, 20.367], [9.521, 2.706, 21.838], [2.518, 7.958, 21.836], [6.02, 10.398, 21.893], [2.521, 10.4, 21.894], [4.27, 0.219, 20.075], [7.77, 2.742, 19.883], [6.358, 4.278, 14.386], [6.867, 8.75, 14.697], [7.708, 3.793, 15.774], [1.166, 0.374, 17.546], [4.556, 8.872, 17.939], [5.83, 0.057, 18.167], [8.024, 10.184, 12.995], [0.77, 9.247, 21.465], [7.771, 9.246, 21.464], [9.521, 10.397, 21.895], [4.56, 7.914, 11.99], [0.967, 4.776, 14.028], [7.175, 5.659, 16.543], [7.714, 0.494, 17.543], [2.508, 9.432, 18.141], [7.771, 0.217, 20.076], [5.171, 6.114, 16.396], [4.88, 3.827, 13.186], [9.52, 7.955, 21.833], [1.001, 7.623, 17.818], [2.441, 6.48, 18.307], [7.772, 4.0, 21.463], [4.484, 4.304, 16.86], [9.52, 5.149, 21.892], [8.596, 9.27, 17.758], [0.771, 3.999, 21.47], [5.78, 6.975, 18.24], [6.02, 2.71, 21.835], [10.066, 0.088, 14.524], [0.771, 0.216, 20.075], [0.773, 5.464, 20.076], [2.519, 2.709, 21.84], [9.523, 6.583, 20.363], [4.262, 7.994, 19.881], [9.666, 6.721, 18.211], [4.27, 5.468, 20.076], [7.322, 2.423, 17.024], [3.828, 7.739, 16.288], [9.602, 4.413, 15.651], [2.087, 2.322, 12.15], [4.122, 2.268, 14.735], [6.748, 6.064, 13.469], [9.946, 3.297, 13.655], [4.443, 9.903, 14.302], [0.808, 0.6, 13.216], [4.04, 10.182, 12.116], [0.551, 7.119, 11.856], [2.514, 6.474, 10.647], [0.989, 4.088, 18.544], [10.002, 8.366, 12.805]]}, "structure_after_r2SCAN": {"cell_angstrom": [10.5, 10.5, 27.0], "elements": "O O O O Si O O Si Si Si O O Si O O O O Si Si O O O O O Si Si O Si O O O O O Si Si Si O Si Si Si Si O O O O O O Si O O O O O O O O O O Si Si Si O O Si O O Si O O O Si O O O Hf O O Hf O O O Hf O O Hf O Hf Hf O O O O Hf Hf Hf O O O Hf Hf O O O O O O O Hf Hf Hf Hf O O Hf Hf O O O O Hf O O Hf Hf O Hf O Hf O O O Hf O O O O O O Hf O O O O O O Li O Li Li O Li Li Li Li Li O", "tags": "010010111110011101101110100110101000000001110010011010100001000001101110212112121222212221121112211222222211111112221111121121121212121222221211111111111111", "positions_angstrom": [[6.782, 2.084, 7.343], [7.58, 7.65, 12.757], [2.41, 1.189, 8.14], [6.141, 0.869, 5.103], [0.77, 4.839, 15.554], [6.708, 7.78, 6.372], [3.754, 5.292, 14.317], [10.444, 2.091, 10.782], [10.267, 5.128, 9.658], [8.691, 8.652, 12.174], [2.778, 0.669, 12.963], [4.824, 8.987, 5.224], [7.979, 6.825, 6.79], [4.225, 3.416, 9.622], [4.349, 6.091, 9.929], [8.823, 5.826, 10.076], [10.348, 5.186, 8.025], [2.422, 0.51, 9.569], [8.166, 7.258, 9.693], [9.706, 1.882, 7.746], [1.401, 1.407, 10.406], [8.575, 2.138, 14.23], [6.591, 7.169, 10.083], [5.014, 4.557, 7.54], [4.864, 2.079, 10.331], [10.426, 5.354, 6.41], [1.465, 5.712, 5.958], [2.509, 5.074, 13.25], [2.102, 9.435, 9.246], [2.702, 5.34, 8.236], [0.889, 5.944, 10.411], [10.083, 3.88, 5.853], [10.223, 3.554, 10.133], [9.359, 0.531, 8.58], [7.016, 2.098, 5.73], [4.957, 0.007, 5.831], [5.346, 5.989, 5.282], [6.513, 0.741, 8.2], [1.21, 9.049, 7.864], [5.143, 7.518, 5.891], [9.977, 2.309, 6.199], [8.751, 8.533, 10.549], [0.118, 2.071, 12.358], [0.902, 6.448, 15.783], [9.336, 6.486, 5.914], [7.905, 10.429, 8.219], [3.824, 0.768, 10.338], [2.366, 6.455, 7.108], [0.948, 1.643, 5.864], [5.326, 2.35, 11.832], [6.116, 1.339, 9.623], [7.331, 5.355, 6.979], [7.708, -0.046, 15.375], [8.602, 1.874, 5.39], [3.05, 3.878, 12.332], [1.222, 7.476, 7.654], [6.362, 3.542, 5.33], [3.753, 7.246, 6.754], [2.174, 0.802, 6.544], [5.402, 6.68, 11.106], [5.979, 4.816, 6.26], [10.334, 9.829, 8.139], [5.356, 10.391, 7.429], [4.13, 4.898, 8.856], [1.809, 9.721, 6.516], [1.775, 3.902, 16.459], [3.551, 0.593, 14.36], [3.577, 0.885, 5.724], [9.406, 1.005, 10.127], [5.691, 5.361, 12.008], [8.717, 0.547, 14.215], [8.545, 7.534, 8.109], [8.051, 5.24, 19.962], [2.765, 1.624, 18.053], [2.799, 6.359, 20.259], [2.076, 8.623, 14.195], [2.383, 6.545, 12.63], [9.801, 1.107, 20.26], [10.038, 0.883, 18.002], [8.049, 7.766, 19.77], [2.567, 0.737, 15.701], [4.549, 3.775, 21.359], [4.541, 2.519, 19.776], [6.3, 7.732, 21.722], [2.799, 1.11, 20.26], [5.768, 6.959, 14.434], [6.302, 6.358, 20.254], [4.549, 9.024, 21.356], [2.802, 4.925, 21.788], [6.434, 8.298, 16.47], [8.754, 7.74, 15.274], [1.046, 7.765, 19.772], [8.099, 7.287, 17.496], [0.202, 8.419, 14.758], [3.417, 2.725, 16.508], [6.303, 4.924, 21.782], [1.048, 2.516, 19.777], [0.696, 9.036, 16.583], [3.784, 7.67, 14.03], [6.301, 1.108, 20.258], [9.8, 2.48, 21.73], [2.797, 7.732, 21.728], [6.3, 10.172, 21.785], [2.801, 10.174, 21.786], [4.549, -0.007, 19.966], [8.049, 2.516, 19.774], [6.553, 4.163, 14.298], [7.063, 8.553, 14.625], [7.893, 3.608, 15.694], [1.418, 0.183, 17.473], [4.81, 8.654, 17.86], [6.102, -0.196, 18.066], [8.184, 10.085, 12.914], [1.05, 9.021, 21.357], [8.05, 9.02, 21.355], [9.801, 10.17, 21.787], [4.649, 7.854, 11.954], [1.133, 4.564, 13.964], [7.414, 5.489, 16.436], [7.976, 0.333, 17.48], [2.771, 9.217, 18.03], [8.051, -0.009, 19.968], [5.415, 5.94, 16.286], [5.007, 3.752, 13.178], [9.799, 7.729, 21.725], [1.303, 7.419, 17.706], [2.72, 6.255, 18.199], [8.052, 3.774, 21.355], [4.743, 4.109, 16.719], [9.799, 4.923, 21.784], [8.772, 9.07, 17.577], [1.051, 3.772, 21.361], [6.026, 6.746, 18.152], [6.299, 2.483, 21.726], [10.205, -0.053, 14.486], [1.051, -0.011, 19.967], [1.052, 5.238, 19.968], [2.799, 2.483, 21.732], [9.802, 6.357, 20.255], [4.541, 7.768, 19.772], [9.938, 6.53, 18.104], [4.549, 5.242, 19.967], [7.49, 2.252, 16.946], [4.001, 7.537, 16.189], [9.809, 4.197, 15.615], [2.176, 2.226, 12.131], [4.28, 2.128, 14.628], [6.942, 5.92, 13.34], [10.106, 3.142, 13.712], [4.577, 9.772, 14.217], [0.928, 0.442, 13.137], [4.164, 9.996, 12.031], [0.664, 6.987, 11.885], [2.588, 6.441, 10.673], [1.204, 3.886, 18.451], [10.166, 8.294, 12.729]]}, "run_times": ["melt and quench of 2 cells with the learned potential PET-MAD, 64 runs (156 atoms): 1,979 to 5,468 s each on 4 vCPUs (AMD EPYC, Intel Xeon).", "r²SCAN relaxation, 126 runs (156 atoms): 79 to 797 s each on 16 vCPUs (AMD EPYC, Intel Xeon).", "HSE06 single point, 4 runs (156 atoms): 360 to 636 s each on 16 vCPUs (AMD EPYC, Intel Xeon)."]}